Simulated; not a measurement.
{"formula": "Tl2UOs3O12", "space_group": "R-3m", "property": "magnetic ground state among collinear orders", "method": {"name": "r²SCAN", "program": "dft", "known_error": "On oxides and halides that come out as metals without a U in our tests, it told rightly whether a magnet has a net moment or is an antiferromagnet in 25 of 44, and gave moments to 32 of 38 that have no magnetic order. Its competing phases and elements may have used any of our builds. Put on one zero, their energies agreed within 0.13 meV per atom in nine of ten, but about one magnetic run in fifty ended in another state."}, "notes": ["The moments are spins alone, and a site's is that within a sphere whose radius is about 0.4 of its atom's shortest bond. That holds only a third to three quarters of a 4d or 5d ion's spin.", "A label such as O1 counts that element's sites, in the structure's order.", "The values with spin–orbit coupling rest on a further run, with no atom moved and the spins started along c. All the others leave it out.", "The polarisation is averaged over about 0.1 eV.", "Without a U, r²SCAN can turn an insulating oxide or halide with moments into a metal.", "The magnetic orders were compared without spin–orbit coupling, which is strong on Os, and can change which is lowest.", "r²SCAN can give a metal moments that are too large, or that the real one lacks, and can choose the wrong order."], "caution": "Some of these results are doubtful; see the notes after them.", "structure": {"cell": {"a": 7.187, "c": 18.633}, "sites": [["Tl", "6c", 0, 0, 0.3495], ["U", "3a", 0, 0, 0], ["Os", "9d", 0.5, 0, 0.5], ["O", "18h", 0.1241, 0.8759, 0.1785], ["O", "18h", 0.1392, 0.8608, 0.9374]], "relaxed_in": "r²SCAN", "starting_structure": "a calculated one from the Alexandria database"}, "values": {"magnetic_order": "ferrimagnetic", "kind_of_order_is_decided_in_this_method": false, "net_moment_μB_per_formula_unit": 0.8, "magnetisation_T": 0.034, "site_moments_μB": {"Os": [0.52, -0.72], "O1": 0.03}, "spin_polarisation_at_fermi_level_percent": 8, "with_spin_orbit": {"sizes_of_spin_moments_μB": {"Os": {"from": 0.44, "to": 0.63}}, "net_spin_moment_μB_per_formula_unit": 0.64}, "without_it_on_the_same_k_points": {"sizes_of_spin_moments_μB": {"Os": {"from": 0.51, "to": 0.71}}, "net_spin_moment_μB_per_formula_unit": 0.78}, "list_of_orders": [{"order": "the ground state's order (spins opposed in 2/3 of the Os–Os pairs at 3.59 Å and 2/3 at 6.55 Å)", "energy_meV_per_magnetic_atom": -12.3}, {"order": "spins opposed in 2/3 of the Os–Os pairs at 3.59 Å and 1/3 at 6.55 Å", "energy_meV_per_magnetic_atom": -10.8}, {"order": "spins opposed in all of the Os–Os pairs at 3.59 Å and none at 6.55 Å (0.3 μB on only 2/3 of the Os)", "energy_meV_per_magnetic_atom": -6.0}, {"order": "no moments", "energy_meV_per_magnetic_atom": 0}]}, "ground_state": {"method": "r²SCAN", "program": "dft", "energy_above_hull_meV_per_atom": 33}, "notes_on_the_results": {"notes": ["By their coarse meshes of k-points, the list's energies can be several meV off.", "The magnetic order is undecided, since the lowest states are too close to rank with confidence. One of them has opposed spins and no net moment, and the values are for another. Spins are opposed in 2/3 of the Os–Os pairs at 3.59 Å. The pairs that O bridges at over 140° are Os–O–Os at 3.59 Å (146°), 2/3 opposed.", "This is the lowest state found from eight collinear starts. The list's distances and energies, per Os, are from rougher runs with fewer k-points, on the structure relaxed from parallel spins. With the two compared states relaxed and with the full k-points, this state lies 24 meV per Os below the state without moments.", "In its magnetic order, a distortion strains the crystal by up to 0.3% and shifts atoms by up to 0.03 Å, which is averaged out in the structure that is given."]}}